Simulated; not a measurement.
{"formula": "C28H28CuN14", "space_group": "P-1", "property": "refractive index and optical absorption", "method": {"name": "r²SCAN+rVV10 by independent particles, moved to HSE06's gap, without excitons, local fields, phonons or spin–orbit coupling", "program": "dft", "known_error": "We have no test on magnets, and in our tests on 54 other crystals with direct gaps over 1.2 eV, it missed the refractive index measured below the gap by 3% on average."}, "notes": ["The onsets share the error of HSE06's gap. In our tests on 44 magnetic insulators of 3d metals, HSE06 missed the measured gap, mostly an edge of absorption, by 0.7 eV on average, and was usually too wide.", "Coordinates of k are in the reciprocal axes of the conventional cell.", "The remaining notes are on the crystal's structure and ground state.", "r²SCAN makes azides too stable beside N₂. So an azide can seem stable though the real one would release energy by giving off N₂.", "Without a U, the gap in r²SCAN+rVV10 of a compound with moments on an open d shell can be several times too narrow.", "r²SCAN+rVV10 can choose the wrong magnetic order, or give one to a crystal that really has none."], "caution": "Some of these results are doubtful; see the notes after them.", "values": {"refractive_index_at_long_wavelengths": 1.74, "electronic_permittivity": 3.01, "refractive_index_at_589_nm": 1.76, "refractive_index_at_589_nm_by_polarisation": {"at 41° from b": 1.71, "at 32° from c": 1.73, "at 30° from a": 1.85}, "birefringence_at_long_wavelengths": 0.134, "birefringence_at_589_nm": 0.145, "abbe_number": 36, "onset_of_direct_absorption_at_1_per_μm_eV": 4.89, "onset_above_band_gap_eV": 1.49, "onset_of_direct_absorption_at_10_per_μm_eV": 6.01, "direct_absorption_at_589_nm_per_μm": 0, "efficiency_of_an_ideal_solar_cell_0.5_μm_thick_by_direct_absorption_percent": 0.1}, "structure": {"cell": {"a": 8.204, "b": 9.253, "c": 9.377, "alpha": 74.41, "beta": 89.72, "gamma": 74.95}, "sites": [["Cu", "1a", 0, 0, 0], ["C", "2i", 0.1152, 0.0582, 0.2814], ["C", "2i", 0.1308, 0.357, 0.4383], ["C", "2i", 0.1783, 0.8132, 0.2922], ["C", "2i", 0.1988, 0.9789, 0.417], ["C", "2i", 0.2125, 0.3904, 0.3082], ["C", "2i", 0.224, 0.3007, 0.5744], ["C", "2i", 0.2728, 0.7633, 0.9104], ["C", "2i", 0.3315, 0.6952, 0.5431], ["C", "2i", 0.3517, 0.9722, 0.897], ["C", "2i", 0.3871, 0.3699, 0.3123], ["C", "2i", 0.3982, 0.281, 0.5795], ["C", "2i", 0.4686, 0.4031, 0.1675], ["C", "2i", 0.4811, 0.3164, 0.4497], ["C", "2i", 0.4825, 0.8718, 0.8531], ["N", "2i", 0.0468, 0.2634, 0.936], ["N", "2i", 0.1044, 0.9533, 0.205], ["N", "2i", 0.1245, 0.357, 0.9065], ["N", "2i", 0.2003, 0.4516, 0.8741], ["N", "2i", 0.2225, 0.9031, 0.9325], ["N", "2i", 0.2368, 0.8238, 0.4222], ["N", "2i", 0.4301, 0.7404, 0.8618], ["H", "2i", 0.0052, 0.6253, 0.568], ["H", "2i", 0.064, 0.1815, 0.2328], ["H", "2i", 0.1407, 0.4322, 0.2015], ["H", "2i", 0.1616, 0.2723, 0.6765], ["H", "2i", 0.1885, 0.7046, 0.2659], ["H", "2i", 0.2007, 0.6783, 0.927], ["H", "2i", 0.2339, 0.0174, 0.5083], ["H", "2i", 0.2755, 0.7081, 0.646], ["H", "2i", 0.3111, 0.5883, 0.5269], ["H", "2i", 0.3416, 0.0875, 0.9068], ["H", "2i", 0.3695, 0.4585, 0.0777], ["H", "2i", 0.3945, 0.1188, 0.1823], ["H", "2i", 0.447, 0.5222, 0.8363], ["H", "2i", 0.47, 0.2389, 0.6863]], "relaxed_in": "r²SCAN+rVV10", "starting_structure": "a measured one from the Crystallography Open Database"}, "ground_state": {"method": "r²SCAN+rVV10", "program": "dft", "energy_above_hull_meV_per_atom": 245, "magnetic_order": "ferromagnetic", "kind_of_order_is_decided_in_this_method": false}, "notes_on_the_results": {"notes": ["Every transition is moved up by 1.82 eV, which makes the least direct gap 3.41 eV, as in HSE06. That is also its band gap, to within 0.02 eV.", "The transition across r²SCAN+rVV10's least direct gap, at the zone-boundary point k = (0.5, 0, 0), is forbidden or nearly so: its Kane energy 2|p|²/m is under 0.01 eV. No transition at that point up to 3.0 eV higher has a mean Kane energy of 1 eV.", "Direct absorption that is under 1 per μm, but can still matter in a thick piece, begins at the least direct gap of 3.41 eV.", "Some polarisation reaches 1 per μm at 4.83 eV, and at 5.08 eV all of them do, a spread of 0.25 eV. The first polarisation lies at 42° from c and the last at 17° from b, 71° apart.", "Up to 10 eV, the mean ε₂, smoothed, has peaks of 0.35 at 5.4 eV, 7.1 at 7.0 eV and 5.3 at 7.7 eV.", "The shift exceeds the gap that it corrects, so the strength of the absorption near the edge is uncertain. Where that absorption is strong, the index is uncertain too, even at long wavelengths. In a magnet one shift for all transitions is crude, and those within an ion's own shell, which colour many such crystals, are missing. Local fields would lower the index and the absorption most for light polarised perpendicular to its chains.", "The remaining notes are on the crystal's structure and ground state.", "The crystal's relaxation began in space group P1 with 71 atoms in the primitive cell, and ended within 0.03 Å of the higher symmetry of space group P-1.", "The magnetic order is undecided, since the lowest states are too close to rank with confidence. The spins lie 8.2 Å or more apart and hardly couple, so they would be paramagnetic at all but the lowest temperatures."]}, "run_times": {"this_property": ["HSE06 single point with band energies (71 atoms, 12 k-points, bands at 7 k-points, spin-polarised): 2.3 min on 32 vCPUs (AMD EPYC).", "r²SCAN+rVV10 single point with independent-particle optics, 2 runs (71 atoms, 64 k-points, spin-polarised): 4.3 min (1 k-point for the optics, 91 empty bands) and 62 min (165 empty bands) on 16 vCPUs (AMD EPYC).", "Together these used 19 vCPU-hours."]}}